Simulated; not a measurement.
{"material": "amorphous Hf₄₇Zr₄₀Al₁₃ oxynitride with 28% N", "family": "amorphous high-κ oxides", "design": {"base": "Hf", "second": "Zr", "second_percent": 40, "third": "Al", "third_percent": 13, "fourth": null, "fourth_percent": 0, "nitrogen": 28}, "nominal_atomic_percent": {"Al": 4.82, "Hf": 17.42, "N": 17.62, "O": 45.31, "Zr": 14.83}, "method": "One cell of this glass, which learned potentials quenched from the melt and DFT then relaxed. One cell's values scatter about the glass's. Springs kept the hot anions from pairing. So fast a quench leaves more disorder than a real glass has, and the composition may really crystallise or unmix. VASP then calculated the cells in r²SCAN+rVV10 at one k-point, without spin. A cell counts as relaxed if no force is over 0.15 eV/Å. A learned potential proposes how the ions follow a strain or a field, and directions in which it slides are pinned. That can leave one cell's modulus a fifth too high. The moduli are Voigt's averages, an upper bound. Neighbours are counted within 1.32 times the cation's usual distance to its three nearest anions, and their means are over the cations. The mean bond length averages each kind of bond's median. The formation energy is from the elements' crystals and molecules, whose runs had their own cutoff and k-meshes, with no correction. The electrons' responses are plain r²SCAN's. The spectrum is of independent electrons on a finer mesh, with the empty bands raised by HSE06's shift. Tauc's line is fitted where α is 30,000 to 200,000 per cm, and no gap is given where it ends well below the cells' lowest transitions. The index is at 633 nm, from ε∞ in a finite field, with that spectrum's dispersion.", "check_against_measurements": {"summary": "Against measurements on dense films and bulk glasses of oxides and oxynitrides, this method's mean error, and its root-mean-square error in a change, were: density 1% low and 5% (45 cases); Young's modulus 18% low and 21% (29 cases); index 1% high and 3% (34 cases); dielectric constant κ 3% low and 37% (76 cases); Tauc gap 13% low and 23% (31 cases, and 1 with no value). Over amorphous materials of all sorts, they were 1% high and 2% for 50 bond lengths, and 1% high and 13% for 53 coordination numbers. No formation energy or thermal conductivity was compared.", "properties": {"density": {"bar": "met", "least_change_taken_as_resolved": "12%"}, "Young's modulus": {"bar": "missed, with an error in a change of 21% (23% among films), against a bar of 11% and 64% for predicting no change", "least_change_taken_as_resolved": "26%"}, "refractive index": {"bar": "missed, with an error in a change of 4.1% among films, against a bar of 3.5% and 19% for predicting no change", "least_change_taken_as_resolved": "7%"}, "dielectric constant κ": {"bar": "missed, with an error in a change of 37% (45% among films), against a bar of 15% and 90% for predicting no change", "least_change_taken_as_resolved": "57%"}, "Tauc gap": {"bar": "missed, with an error in a change of 23%, against a bar of 9% and 39% for predicting no change", "least_change_taken_as_resolved": "26%"}, "mean bond length": {"bar": "missed, with an error in a change of 2.7% among films, against a bar of 2% and 22% for predicting no change", "least_change_taken_as_resolved": "4%"}, "mean coordination number": {"bar": "missed, with an error in a change of 13% (15% among films), against a bar of 10% and 69% for predicting no change", "least_change_taken_as_resolved": "17%"}}}, "known_limit": "In the comparison with measurements, five of nine films with much La or Zr had a calculated κ of 1.6 to 1.8 times the measured one, though two of LaLuO₃ had a third too little. So a rise in κ that comes from adding either may not be real.", "atoms_in_the_cell": {"Al": 5, "Hf": 17, "N": 17, "O": 44, "Zr": 14}, "density_g_per_cm3": 7.403, "youngs_modulus_gpa": 165.291, "mean_coordination": 5.889, "mean_bond_length_angstrom": 2.106, "formation_energy_ev_per_atom": -3.044, "static_dielectric_constant": 22.292, "refractive_index": 2.302, "tauc_gap_ev": 3.726, "bulk_modulus_gpa": 142.319, "shear_modulus_gpa": 63.26, "electronic_dielectric_constant": 5.038, "hse06_gap_between_levels_at_gamma_ev": 3.753, "failures": [], "structure_from_the_learned_potential": {"cubic_cell_side_angstrom": 10.67, "positions_angstrom": {"Al": [[10.035, 1.344, 7.163], [8.401, 4.116, 10.325], [0.274, 4.229, 6.417], [9.434, 1.088, 3.239], [4.698, 10.398, 9.638]], "Hf": [[2.189, 1.8, 8.347], [2.741, 6.857, 6.475], [3.317, 2.565, 0.614], [8.127, 8.02, 9.895], [5.592, 7.754, 7.85], [7.927, 0.701, 0.577], [0.642, 3.68, 3.077], [8.319, 9.224, 5.334], [7.634, 4.065, 3.006], [5.333, 2.584, 8.619], [10.656, 6.36, 8.35], [5.917, 5.566, 10.473], [2.359, 0.921, 3.456], [5.946, 0.785, 2.937], [0.319, 9.346, 1.331], [9.28, 6.084, 4.894], [7.253, 10.615, 8.234]], "N": [[5.504, 0.889, 7.34], [6.917, 6.529, 8.932], [3.8, 1.338, 9.667], [9.835, 0.587, 1.415], [9.145, 5.861, 2.814], [4.469, 7.953, 3.008], [7.491, 7.705, 4.302], [9.626, 7.907, 0.716], [7.08, 9.12, 6.91], [6.758, 10.005, 1.72], [9.485, 5.213, 7.037], [1.789, 3.095, 9.937], [2.551, 10.486, 5.099], [1.507, 7.908, 7.765], [3.87, 6.452, 8.212], [1.442, 6.033, 9.84], [1.652, 7.646, 1.211]], "O": [[0.118, 1.091, 8.802], [5.942, 2.746, 4.065], [10.464, 3.919, 1.146], [9.358, 2.891, 3.366], [4.354, 8.143, 5.995], [7.876, 4.651, 5.031], [6.943, 7.216, 0.903], [9.864, 7.938, 5.629], [6.987, 3.966, 9.148], [6.264, 9.096, 9.555], [4.147, 9.24, 8.346], [1.588, 2.079, 1.743], [7.299, 4.568, 0.981], [0.236, 4.773, 4.77], [0.336, 0.909, 4.025], [5.934, 5.29, 3.357], [10.196, 10.371, 6.446], [4.014, 4.0, 1.886], [0.519, 2.569, 6.757], [8.046, 0.525, 4.353], [1.707, 7.661, 4.755], [8.273, 1.435, 7.142], [7.246, 2.053, 1.998], [3.495, 3.178, 7.656], [9.79, 9.113, 3.276], [1.528, 5.381, 2.501], [4.496, 4.026, 10.023], [3.89, 9.473, 0.255], [8.634, 10.12, 9.66], [9.437, 5.52, 9.925], [6.148, 3.399, 6.823], [2.436, 2.963, 4.041], [2.191, 10.642, 7.607], [1.702, 9.691, 2.81], [1.56, 5.204, 7.175], [6.142, 6.314, 6.41], [6.351, 1.046, 9.817], [9.613, 8.045, 8.507], [8.839, 2.431, 10.269], [4.393, 6.856, 0.179], [5.408, 0.246, 4.815], [4.094, 1.199, 2.247], [3.627, 5.749, 4.701], [1.194, 9.551, 10.142]], "Zr": [[4.246, 4.012, 3.769], [6.618, 1.706, 5.788], [2.551, 7.215, 2.973], [2.676, 7.859, 9.906], [4.035, 10.187, 6.381], [5.569, 6.958, 4.475], [5.297, 8.505, 1.269], [0.721, 9.478, 4.772], [8.379, 7.704, 2.391], [0.211, 6.072, 0.913], [2.838, 4.809, 8.908], [7.37, 5.002, 7.276], [0.456, 9.573, 8.282], [0.105, 2.14, 0.159]]}}, "structure_relaxed_by_dft": {"cubic_cell_side_angstrom": 10.652, "positions_angstrom": {"Al": [[10.019, 1.354, 7.143], [8.392, 4.112, 10.319], [0.283, 4.216, 6.39], [9.427, 1.082, 3.241], [4.682, 10.39, 9.625]], "Hf": [[2.182, 1.806, 8.316], [2.731, 6.843, 6.45], [3.313, 2.558, 0.616], [8.122, 8.004, 9.874], [5.582, 7.734, 7.846], [7.917, 0.713, 0.566], [0.65, 3.674, 3.069], [8.308, 9.207, 5.31], [7.623, 4.044, 3.004], [5.322, 2.585, 8.611], [10.644, 6.35, 8.318], [5.908, 5.55, 10.463], [2.371, 0.906, 3.444], [5.952, 0.768, 2.936], [0.314, 9.341, 1.341], [9.255, 6.067, 4.879], [7.236, 10.599, 8.212]], "N": [[5.496, 0.888, 7.336], [6.912, 6.508, 8.923], [3.788, 1.344, 9.636], [9.822, 0.592, 1.419], [9.13, 5.827, 2.803], [4.48, 7.957, 3.007], [7.499, 7.669, 4.298], [9.607, 7.899, 0.731], [7.051, 9.104, 6.889], [6.77, 9.972, 1.723], [9.472, 5.179, 7.025], [1.782, 3.089, 9.919], [2.55, 10.454, 5.094], [1.493, 7.911, 7.729], [3.867, 6.441, 8.183], [1.436, 6.036, 9.812], [1.644, 7.639, 1.187]], "O": [[0.108, 1.106, 8.781], [5.933, 2.741, 4.051], [10.441, 3.91, 1.142], [9.358, 2.882, 3.368], [4.339, 8.125, 5.984], [7.861, 4.621, 5.022], [6.928, 7.193, 0.892], [9.833, 7.907, 5.652], [6.971, 3.954, 9.148], [6.247, 9.084, 9.529], [4.122, 9.216, 8.348], [1.586, 2.06, 1.737], [7.289, 4.554, 0.99], [0.24, 4.762, 4.75], [0.349, 0.887, 4.017], [5.926, 5.281, 3.35], [10.163, 10.358, 6.437], [3.995, 4.012, 1.875], [0.541, 2.56, 6.735], [8.015, 0.534, 4.33], [1.688, 7.634, 4.746], [8.255, 1.433, 7.126], [7.231, 2.049, 1.993], [3.493, 3.182, 7.634], [9.764, 9.114, 3.296], [1.521, 5.387, 2.5], [4.491, 4.014, 10.019], [3.876, 9.479, 0.269], [8.618, 10.098, 9.647], [9.42, 5.517, 9.904], [6.126, 3.398, 6.816], [2.44, 2.944, 4.034], [2.182, 10.622, 7.592], [1.71, 9.636, 2.823], [1.555, 5.202, 7.16], [6.152, 6.31, 6.405], [6.333, 1.048, 9.809], [9.598, 8.029, 8.502], [8.82, 2.427, 10.25], [4.387, 6.854, 0.159], [5.388, 0.25, 4.809], [4.098, 1.194, 2.233], [3.63, 5.75, 4.696], [1.18, 9.568, 10.135]], "Zr": [[4.24, 4.008, 3.762], [6.603, 1.718, 5.772], [2.549, 7.234, 2.955], [2.672, 7.867, 9.874], [4.028, 10.162, 6.386], [5.558, 6.943, 4.481], [5.288, 8.497, 1.254], [0.721, 9.461, 4.79], [8.349, 7.675, 2.38], [0.21, 6.057, 0.907], [2.84, 4.809, 8.897], [7.36, 4.988, 7.279], [0.437, 9.564, 8.281], [0.108, 2.136, 0.154]]}}, "run_times": ["melt and quench on the learned potential PET-MAD-S 1.6 (with VASP's single points, to correct its pressure), 6 runs (97 to 105 atoms): 6,591 to 9,249 s each on 4 vCPUs (AMD EPYC).", "r²SCAN+rVV10 relaxation in VASP, 6 runs (97 to 105 atoms): 245 to 802 s each on 16 vCPUs (AMD EPYC, Intel Xeon).", "r²SCAN response to a field in VASP, 4 runs (97 to 100 atoms): 1,954 to 2,333 s each on 16 vCPUs (AMD EPYC).", "r²SCAN+rVV10 force constants in VASP, 4 runs (97 to 100 atoms): 420 to 1,228 s each on 16 vCPUs (AMD EPYC, Intel Xeon).", "r²SCAN+rVV10 elastic constants in VASP, 5 runs (97 to 105 atoms): 686 to 2,746 s each on 16 vCPUs (AMD EPYC, Intel Xeon).", "HSE06 levels in VASP, 4 runs (97 to 100 atoms): 179 to 328 s each on 16 vCPUs (AMD EPYC, Intel Xeon).", "r²SCAN optical spectrum in VASP, 4 runs (97 to 100 atoms): 435 to 970 s each on 16 vCPUs (AMD EPYC, Intel Xeon).", "r²SCAN+rVV10 elastic constants in VASP, with no result: 997 s on 16 vCPUs (Intel Xeon)."]}